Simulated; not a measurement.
{"formula": "MnRh4Al3", "space_group": "I4/mmm", "property": "optical response and colour of a metal", "method": {"name": "r²SCAN", "program": "dft", "known_error": "In our tests on 21 metals, its reflectance near 633 nm missed the measured one by 4 percentage points in the median, but by 19 to 28 in copper, TiN and AuAl₂, and in an earlier test by 38 in VN."}, "notes": ["The spectrum is that of independent particles, without local fields or spin–orbit coupling. The free electrons' damping isn't calculated, but taken as 0.1 eV. The transitions between bands are smeared by 0.1 eV, and their lifetimes, which would smooth peaks and dips, are left out.", "A reflectance is a flat surface's at normal incidence, and the colour is that of its mirror reflection in daylight. They and ε are means over polarisations. The film is free-standing and has that mean ε, and the sunlight is AM1.5G. The sphere is far smaller than the wavelength, and a value for a range is a mean over photon energy.", "These are the figures of the magnetic order that is given, and can change much with that order. The plasma energy and colour can be far off if the moments are false.", "The lowest plasmon is taken as the first energy at which ε₁ rises through zero with an ε₂ under 2, or under 5 if that zero is sharp. The strongest peak of energy loss can lie far higher. Over 8 eV ε₁ often grazes zero, so the plasmon can be many eV wide, and another zero could have counted. Its energy hasn't been tested against measurement.", "The remaining notes are on the crystal's structure and ground state.", "r²SCAN can give a metal moments that are too large, or that the real one lacks, and can choose the wrong order."], "structure": {"cell": {"a": 4.226, "c": 12.001}, "sites": [["Mn", "2a", 0, 0, 0], ["Rh", "8g", 0, 0.5, 0.1276], ["Al", "2b", 0, 0, 0.5], ["Al", "4e", 0, 0, 0.2489]], "relaxed_in": "r²SCAN", "starting_structure": "a guess, made by putting other elements into another crystal's structure, and relaxing or resizing it with learned potentials"}, "values": {"unscreened_plasma_energy_of_free_electrons_eV": 4.28, "least_unscreened_plasma_energy_over_polarisations_eV": 3.94, "polarisation_of_plasmon_and_onset": "across c", "lowest_plasmon_eV": 19.67, "interband_onset_eV": null, "reflectance_percent": {"450 nm": 45, "550 nm": 48, "633 nm": 50, "650 nm": 50}, "permittivity_at_633_nm": {"ε1": 2.5, "ε2": 18}, "interband_ε2": {"0.5 eV": 19, "0.75 eV": 25, "1 eV": 26, "1.25 eV": 25, "1.5 eV": 22, "2 eV": 17, "3 eV": 13, "5 eV": 7.2}, "colour_CIELAB": {"L*": 75, "a*": 0, "b*": 4, "C*": 4}, "sunlight_absorbed_by_an_opaque_piece_percent": 47, "daylight_through_a_10_nm_film_percent": 27, "width_of_hyperbolic_range_eV": 0.0, "absorption_of_a_small_sphere_in_water_um2_per_um3": {"400 to 700 nm": 15, "700 to 1350 nm": 5.7}, "mean_interband_ε2_from_800_to_2500_nm": 24}, "ground_state": {"method": "r²SCAN", "program": "dft", "energy_above_hull_meV_per_atom": 0, "magnetic_order": "ferromagnetic"}, "notes_on_the_results": {"notes": ["The free electrons' plasma energy is 4.28 eV (4.4 across c and 3.9 along c). The plasmon is given for light polarised across c, where the crystal conducts best. That polarisation's ε₁ first rises through zero at 0.80 eV, but with an ε₂ of 28 that is too damped to count as a plasmon. The lowest zero that is sharp, or has little loss, is the plasmon at 19.67 eV.", "Up to 8 eV, the mean ε₂ of the transitions between bands has a local peak of 27 at 0.9 eV. For light polarised across c, the ε₂ of the transitions between bands is already over 1 at 0.3 eV, the lowest energy that is looked at, so no onset is given. A clear window, in which it stays under 1 just above the plasmon, is looked for only where the plasmon lies under 5 eV.", "The absorption of a small sphere of it in water has no strong, clear peak between 0.5 and 5 eV, but rises to 61 μm² per μm³ by 5 eV. The sphere's plasmon needs ε₁ near −3.5 and a small ε₂.", "From 4.03 eV to 4.56 eV, ε₁ is negative for one polarisation and positive for another, and that is the widest of several such stretches. But to count as hyperbolic it has to be larger in size than ε₂ in both, and no such range is 0.05 eV wide. Within that stretch it comes nearest at 4.08 eV, where ε is 0.42 + 9.9i across c and −0.53 + 11i along c."]}, "run_times": {"this_property": ["r²SCAN single point with independent-particle optics (8 atoms, 784 k-points, 392-point k-mesh for the optics, 109 bands, k·p interpolation between the k-points, spin-polarised): 2.3 min on 4 vCPUs (AMD EPYC)."]}}